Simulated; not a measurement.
{"formula": "DyCuSn", "space_group": "P6_3/mmc", "property": "electric field gradients and quadrupole couplings", "method": {"name": "r²SCAN", "program": "our DFT code", "known_error": "In our tests on 74 crystals, 83 quadrupole couplings of various elements lay typically 10% from the measured ones, and within 25% four times in five, though small ones can be far off."}, "notes": ["The gradients are for atoms at rest. Vzz is the tensor's principal value of largest size. A coupling is the size of eQVzz/h, for the isotope's tabulated quadrupole moment Q (Stone, IAEA, INDC(NDS)-0833, 2021).", "Spin–orbit coupling is left out, which can move the gradients at and beside Sn. In our tests it moved some heavy elements' by next to nothing, and Bi's in Bi₂Se₃ by over half.", "In our tests on five metals of lanthanides with 4f in the core, each relaxed in both codes, our DFT code's and VASP's gradients at atoms other than the lanthanide and Pt differed by up to a quarter, and small ones and their asymmetries by more.", "Any hyperfine field from the 4f moments of Dy is left out.", "The remaining notes are on the crystal's structure and ground state.", "A real form can lie above another if it is made at high pressure or temperature. DFT can also misrank two forms, as r²SCAN puts rutile above anatase, and hcp Co above bcc.", "Dy is calculated as trivalent, with its 4f electrons held in the core, so their moment and levels are left out. Its PAW file is pslibrary's, regenerated with an added f projector that was set by agreement with VASP.", "The ground state's values with spin–orbit coupling are our DFT code's without it, plus the changes that VASP finds in r²SCAN, since our DFT code can't add it with our PAW files that hold 4f electrons in the core."], "caution": "Some of these results are doubtful; see the notes after them.", "values": {"sites": {"Dy": {"Vzz_1e21_V_per_m2": null}, "Cu": {"Vzz_1e21_V_per_m2": 4.03, "asymmetry": 0.0, "Vzz_axis": "along c", "isotope": "63Cu", "quadrupole_coupling_size_MHz": 21.4, "highest_NQR_line_MHz": 10.7}, "Sn": {"Vzz_1e21_V_per_m2": 3.23, "asymmetry": 0.0}}}, "structure": {"cell": {"a": 4.466, "c": 7.507}, "sites": [["Dy", "2a", 0, 0, 0], ["Cu", "2c", "1/3", "2/3", 0.25], ["Sn", "2d", "1/3", "2/3", 0.75]], "relaxed_in": "r²SCAN", "starting_structure": "a calculated one from the Materials Project"}, "ground_state": {"method": "r²SCAN", "program": "our DFT code", "energy_above_hull_meV_per_atom": 52, "magnetic_order_without_4f_moments": "none"}, "notes_on_the_results": {"notes": ["In 10²¹ V/m², Vzz comes out as −3.49 (asymmetry 0.00) at Dy. That isn't given as a value, since the 4f electrons are frozen as a round shell, which leaves out their own gradient.", "By Löwdin's projections, Cu's d orbitals hold 9.74 electrons, and dxy + dx²−y² − (dxz + dyz)/2 − dz² is −0.07, with z along the axis of Vzz. These counts move charge from anions to cations, so they compare only between sites with like neighbours, and to about 0.03 electron. A positive imbalance makes Vzz more positive, but uneven p orbitals, which aren't counted, often outweigh it.", "At Sn, a coarser mesh of k-points may change the gradient by up to a quarter, or by 0.04 × 10²¹ V/m² where it is small.", "The remaining notes are on the crystal's structure and ground state.", "The crystal lies 52 meV per atom above another structure of this formula, one from the Materials Project in space group P6_3mc."]}, "run_times": {"this_property": ["Our DFT code, r²SCAN single point with electric field gradients, 2 runs (6 atoms): 15 s (1,764 k-points) and 30 s (3,564 k-points) on 4 vCPUs (AMD EPYC).", "Our DFT code, r²SCAN single point (6 atoms, 847 k-points): 13 s on 4 vCPUs (AMD EPYC).", "Together these used 3.9 vCPU-minutes."]}}